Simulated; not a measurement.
{"formula": "Si", "space_group": "Fd-3m", "property": "the band gap in LAK, TASK, mTASK or HLE17, semilocal stand-ins for a hybrid", "method": {"name": "a meta-GGA made for gaps, starting from the crystal as relaxed in r²SCAN", "program": "VASP 6.6.1", "settings": {"functional": "LAK"}, "run_in": "LAK", "in_general": "Each meta-GGA is self-consistent on the ground state's structure and magnetic order, without spin–orbit coupling. In our tests against measured gaps, mean errors for s–p semiconductors and wide-gap insulators were: TASK +0.1 and −0.5 eV, mTASK +0.4 and +0.5, LAK −0.2 and −2.4, HLE17 −0.3 and −1.7, and r²SCAN −0.6 and −2.5. All were low for oxides with empty d shells, and TASK averaged −0.7 in oxides and fluorides. VASP gives the levels, and our own scripts find the band edges. Any check in GPAW calls Libxc through a wrapper of our own for LAK and HLE17, and makes some of its PAW files afresh."}, "values": {"band_gap_in_LAK_in_eV": 1.14, "excess_of_the_least_direct_gap_over_the_band_gap_in_LAK_in_eV": 1.78}, "structure": {"origin_choice": 2, "cell": {"a": 5.444}, "sites": [["Si", "8a", 0.125, 0.125, 0.125]], "relaxed_in": "r²SCAN", "starting_structure": "a measured one from the Crystallography Open Database"}, "notes_on_the_results": {"notes": ["Band gap in LAK, by VASP, on the structure that r²SCAN gave: 1.14 eV, indirect, from Γ to a point near k = (0.82, 0, 0). The least direct gap is 2.92 eV, at Γ. Here k is in the reciprocal axes of the conventional cell.", "Band gap in r²SCAN itself, by our DFT code in the ground state: 0.77 eV, indirect, from Γ to a point near k = (0.86, 0, 0)."]}, "run_times": {"this_calculation": ["VASP, LAK ground state and band-edge search (2 atoms, 432 k-points): 18 s on 16 vCPUs (AMD EPYC)."]}}